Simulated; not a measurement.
{"formula": "CaTcIrSi2", "space_group": "I-4m2", "property": "electric field gradients and quadrupole couplings", "method": {"name": "r²SCAN", "program": "dft", "known_error": "These runs use's own PAW data, which differ from the ground state's."}, "notes": ["The gradients are for atoms at rest. Vzz is the tensor's principal value of largest size. A coupling is the size of eQVzz/h, for the isotope's tabulated quadrupole moment Q (Stone, IAEA, INDC(NDS)-0833, 2021).", "Spin–orbit coupling is left out, which can move the gradients at and beside Ir. In our tests it moved some heavy elements' by next to nothing, and Bi's in Bi₂Se₃ by over half."], "caution": "Some of these results are doubtful; see the notes after them.", "values": {"sites": {"Ca": {"Vzz_1e21_V_per_m2": -3.48, "asymmetry": 0.0, "isotope": "43Ca", "quadrupole_coupling_size_MHz": 3.43, "highest_NQR_line_MHz": 0.735}, "Tc": {"Vzz_1e21_V_per_m2": 9.52, "asymmetry": 0.0, "isotope": "99Tc", "quadrupole_coupling_size_MHz": 29.7, "highest_NQR_line_MHz": 4.95}, "Ir": {"Vzz_1e21_V_per_m2": 30.2, "asymmetry": 0.0, "Vzz_axis": "along c", "isotope": "191Ir", "quadrupole_coupling_size_MHz": 595, "highest_NQR_line_MHz": 298}, "Si": {"Vzz_1e21_V_per_m2": -2.72, "asymmetry": 0.93}}}, "structure": {"cell": {"a": 4.204, "c": 9.694}, "sites": [["Ca", "2a", 0, 0, 0], ["Tc", "2c", 0, 0.5, 0.25], ["Ir", "2d", 0, 0.5, 0.75], ["Si", "4e", 0, 0, 0.3669]], "relaxed_in": "r²SCAN", "starting_structure": "a calculated one from the Alexandria database"}, "ground_state": {"method": "r²SCAN", "program": "dft", "energy_above_hull_meV_per_atom": 0, "magnetic_order": "none"}, "notes_on_the_results": {"notes": ["By Löwdin's projections in the DFT code, Ir's d orbitals hold 8.17 electrons, and dxy + dx²−y² − (dxz + dyz)/2 − dz² is −0.18, with z along the axis of Vzz. These counts move charge from anions to cations, so they compare only between sites with like neighbours, and to about 0.03 electron. A positive imbalance makes Vzz more positive, but uneven p orbitals, which aren't counted, often outweigh it.", "The gradient at Ir is less sure than the known error says.", "At Ca, Tc and Si, a coarser mesh of k-points may change the gradient by up to a quarter, or by 0.04 × 10²¹ V/m² where it is small.", "Where the asymmetry is near 1, Vzz's sign and axis say little."]}, "run_times": {"this_property": ["r²SCAN single point with electric field gradients (5 atoms, 4,800 k-points): 1.8 min on 4 vCPUs (Intel Xeon).", "r²SCAN single point with electric field gradients on a coarser k-mesh as a check (5 atoms, 2,025 k-points): 41 s on 4 vCPUs (Intel Xeon).", "r²SCAN single point (5 atoms, 1,125 k-points): 25 s on 4 vCPUs (Intel Xeon).", "Together these used 12 vCPU-minutes."]}}